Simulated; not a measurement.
{"formula": "Ba3Ca12Mg", "space_group": "P4/mmm", "property": "relaxed structure and formation energy", "method": {"name": "r²SCAN", "program": "dft", "known_error": "On alloys and other crystals with few anions or none in our tests, it missed measured formation enthalpies by 0.05 eV per atom and volumes by 1.5% on average. Its competing phases and elements may have used any of our builds. Put on one zero, their energies agreed within 0.13 meV per atom in nine of ten, but about one magnetic run in fifty ended in another state."}, "notes": ["A learned potential took the relaxation's first steps, and DFT finished it. No distortion of lower symmetry was looked for, except any that an order of spins or orbitals brings, so the crystal may be unstable against one.", "The hull is built from a list of measured and predicted phases of these elements, in the same method. Most of those were relaxed by a learned potential and then loosely by DFT, which in a few left the potential's cell as it was.", "The states at the Fermi level are averaged over about 0.1 eV.", "A label such as Ba1 counts that element's sites, in the structure's order.", "The formation energy is relative to bcc Ba, fcc Ca and hcp Mg.", "Our list of phases has no other structure of this formula, so none was compared."], "values": {"formation_energy_eV_per_atom": 0.031, "energy_above_hull_meV_per_atom": 43, "cohesive_energy_eV_per_atom": 2.02, "band_gap_eV": 0.0, "states_at_fermi_level_per_eV_per_atom": 1.11, "unenhanced_sommerfeld_coefficient_mJ_per_K2_per_mol_of_atoms": 2.61, "density_g_per_cm3": 2.1, "volume_Å3_per_atom": 45.3, "magnetic_order": "none", "dimensions_of_bonding": 3, "is_polar": false, "nearest_neighbours_Å": {"Ca–Ca": 3.61, "Ca–Mg": 3.61, "Ba–Ca": 3.99}, "neighbours": {"Ba1 and Ba2": "12 Ca at 3.99 to 4.25 Å", "Ca1 and Ca3": "8 Ca at 4.00 to 4.04 Å and 4 Ba at 4.25 Å", "Ca2": "8 Ca at 3.61 Å [cube]", "Ca4": "8 Ca (4 at 4.04 and 4 at 4.25 Å) and 4 Ba at 4.04 Å [cuboctahedron]", "Ca5": "9 Ca at 3.61 to 4.25 Å, 2 Mg at 3.61 Å and 2 Ba at 3.99 Å", "Mg": "8 Ca at 3.61 Å [cube]"}, "lowest_mixture_of_other_formulas": [{"formula": "Ca", "share_of_atoms": 0.719}, {"formula": "Ba", "share_of_atoms": 0.188}, {"formula": "CaMg2", "space_group": "P6_3/mmc", "share_of_atoms": 0.094, "formation_energy_eV_per_atom": -0.131, "structure_is_from": "the Materials Project"}], "energy_above_that_mixture_meV_per_atom": 43}, "structure": {"cell": {"a": 6.013, "c": 20.044}, "sites": [["Ba", "1a", 0, 0, 0], ["Ba", "2g", 0, 0, 0.2696], ["Ca", "1c", 0.5, 0.5, 0], ["Ca", "1d", 0.5, 0.5, 0.5], ["Ca", "2h", 0.5, 0.5, 0.2691], ["Ca", "4i", 0, 0.5, 0.1347], ["Ca", "4i", 0, 0.5, 0.4005], ["Mg", "1b", 0, 0, 0.5]], "relaxed_in": "r²SCAN", "before_relaxation": {"source": "a calculated one from the Alexandria database", "space_group": "P4/mmm", "cell": {"a": 5.892, "c": 20.44}, "sites": [["Ba", "1a", 0, 0, 0], ["Ba", "2g", 0, 0, 0.2681], ["Ca", "1c", 0.5, 0.5, 0], ["Ca", "1d", 0.5, 0.5, 0.5], ["Ca", "2h", 0.5, 0.5, 0.2704], ["Ca", "4i", 0, 0.5, 0.1344], ["Ca", "4i", 0, 0.5, 0.4006], ["Mg", "1b", 0, 0, 0.5]]}}, "notes_on_the_results": {"notes": ["The relaxed crystal is itself among the listed phases, one from Alexandria.", "No moments survive from a start with parallel spins."]}, "run_times": {"relaxation_and_ground_state": ["The learned potential PET-MAD, first guess at the structure, which DFT may not use (16 atoms): 17 s on 4 vCPUs (AMD EPYC).", "r²SCAN single point, 3 runs (16 atoms): from 16 s (50 k-points, light settings) to 45 s (50 k-points, spin-polarised, light settings) on 4 vCPUs (AMD EPYC), summing to 97 s.", "r²SCAN relaxation, 4 runs (16 atoms): from 9 s (50 k-points, 2 steps) to 85 s (50 k-points, spin-polarised, 10 steps) on 16 vCPUs (AMD EPYC), summing to 3.1 min.", "r²SCAN single point with band energies (16 atoms, 64 k-points, bands at 44 k-points): 18 s on 16 vCPUs (AMD EPYC).", "Together these used 62 vCPU-minutes."]}}